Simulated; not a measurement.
{"formula": "Tl2InUTe4", "space_group": "P2/m", "property": "orbital make-up of the electronic states", "method": {"name": "r²SCAN+rVV10, with Löwdin's projections of the states", "program": "our DFT code", "known_error": "In our tests on 61 crystals, our DFT code and VASP agreed within 0.05 eV on a centre and 1 point on a share nine times in ten, but another choice of orbitals often changes a share by 10 to 60% of itself, and typically moves a centre by 0.1 eV, or by 0.3 for an early metal's d and 0.7 for a metal's p."}, "notes": ["Our DFT code projects the states on free atoms' orbitals, made orthogonal by Löwdin's method, and our own script averages over energy, so counts and shares are approximate.", "A shell's centre is the mean energy of the middle 80% of its filled states, over all its element's atoms, and its marks are the means around their 10% and 90% points. Its count includes its share of the bonds, so a formally empty shell has one too.", "In reality the 5f states of U are much changed by spin–orbit coupling and by correlation, which are left out, so their figures are only a rough guide.", "Densities of states are of both spins, and are converged to about 5%, except beside narrow peaks and in dips. Those at the Fermi level are averaged over about 0.1 eV, so beside a steep edge they take in its tail.", "The rest of the states lies in shells that aren't named, such as most elements' outer s, or in no orbital, as between the atoms. Most metals' empty p shells aren't projected on, so their neighbours' counts and shares take in part of that weight.", "The d shell of U is wide enough to take in part of the neighbours' states, so its weight in the filled states and at the Fermi level can be too high.", "These states are calculated without spin–orbit coupling, which would split In 5p, Te 5p and Tl 6p.", "The remaining notes are on the crystal's structure and ground state.", "A partly filled 5f shell has several states in r²SCAN, and a calculation can end in one that is up to 0.1 eV per atom above the lowest, with another gap and another ranking of the magnetic orders. In our tests, r²SCAN's volumes for metals with moments on uranium ran from 4% too small to 7% too large.", "DFT can miss strong correlation in the 5f bands of uranium, so the real states at the Fermi level may be quite different.", "r²SCAN+rVV10 can give a metal moments that are too large, or that the real one lacks, and can choose the wrong order."], "caution": "The crystal's structure or ground state is in some doubt; see the notes after the results.", "structure": {"cell": {"a": 7.872, "b": 4.329, "c": 8.44, "beta": 107.71}, "sites": [["Tl", "1a", 0, 0, 0], ["Tl", "1e", 0.5, 0.5, 0], ["In", "1f", 0, 0.5, 0.5], ["U", "1g", 0.5, 0, 0.5], ["Te", "2m", 0.2306, 0, 0.71], ["Te", "2n", 0.2612, 0.5, 0.279]], "relaxed_in": "r²SCAN+rVV10", "starting_structure": "a calculated one from the Alexandria database"}, "values": {"filled_shells": {"Tl 6s": {"electrons_per_atom": 1.9, "centre_eV": -5.29, "lower_mark_eV": -6.5, "upper_mark_eV": -1.5}, "Tl 6p": {"electrons_per_atom": 1.1, "centre_eV": null, "lower_mark_eV": null, "upper_mark_eV": -1.5}, "In 5s": {"electrons_per_atom": 1.3, "centre_eV": -5.37, "lower_mark_eV": -9.4, "upper_mark_eV": -1.1}, "In 5p": {"electrons_per_atom": 1.6, "centre_eV": null, "lower_mark_eV": null, "upper_mark_eV": -2.1}, "U 6d": {"electrons_per_atom": 2.2, "centre_eV": null, "lower_mark_eV": null, "upper_mark_eV": -1.1}, "U 5f": {"electrons_per_atom": 3.1, "centre_eV": -0.57, "lower_mark_eV": -1.9, "upper_mark_eV": -0.2}, "Te 5s": {"electrons_per_atom": 1.7, "centre_eV": -11.12, "lower_mark_eV": -11.9, "upper_mark_eV": -8.8}, "Te 5p": {"electrons_per_atom": 4.3, "centre_eV": -2.55, "lower_mark_eV": -5.0, "upper_mark_eV": -1.3}}, "states_at_the_fermi_level_per_eV_per_atom": 0.28, "mean_states_per_eV_per_atom_in_ranges_from_the_fermi_level": {"−1.5 to 0 eV": 0.55, "−0.3 to 0 eV": 0.43, "0 to 0.3 eV": 0.34, "0 to 1.5 eV": 0.44}, "shares_at_the_fermi_level_percent": {"U 5f": 29, "Te 5p": 22, "In 5s": 18, "U 6d": 16, "Tl 6p": 9, "Tl 6s": 1, "Te 5s": 1, "In 5p": 1, "the rest": 2}, "states_at_the_fermi_level_per_eV_per_atom_of_its_element": {"Tl 6s": 0.017, "Tl 6p": 0.1, "In 5s": 0.41, "In 5p": 0.018, "U 6d": 0.37, "U 5f": 0.66, "Te 5s": 0.006, "Te 5p": 0.12}}, "ground_state": {"method": "r²SCAN+rVV10", "program": "our DFT code", "energy_above_hull_meV_per_atom": 58, "magnetic_order": "antiferromagnetic"}, "notes_on_the_results": {"notes": ["Part of Tl 6p lies far down, among the s bands, which pull its lower mark down to −11.2 eV, and can pull its centre too, which comes out at −4.15 eV, so neither is given as a value.", "Part of In 5p lies far down, among the s bands, which pull its lower mark down to −11.4 eV, and can pull its centre too, which comes out at −4.88 eV, so neither is given as a value.", "Part of U 6d lies far down, among the s bands, which pull its lower mark down to −10.8 eV, and can pull its centre too, which comes out at −3.58 eV, so neither is given as a value.", "Energies are from the Fermi level, and states are counted down to −12 eV, or −17 for Tl 6s, Tl 6p, In 5s, In 5p, U 6d, Te 5s and Te 5p. A shell may have gaps between its marks, so its centre is a mean and needn't be a level. Weight in a distant band can pull a mark far out, and the centre too.", "Within 1.5 eV of the Fermi level the density of states, per eV and atom and averaged over about 0.1 eV, is highest (1.14) at −0.35 eV. It stays above half of that from −0.47 to −0.23 eV. Within 1.5 eV of the Fermi level it is lowest (0.13) at +0.80 eV.", "The remaining notes are on the crystal's structure and ground state.", "The ground state's moments on uranium are the spins alone, without the orbital moments that spin–orbit coupling brings. The real moments on uranium, and their order, may be quite different, and in many such metals they vanish."]}, "run_times": {"this_property": ["Our DFT code, r²SCAN+rVV10 single point with density of states (16 atoms, 96 k-points, 525-point k-mesh for the density of states, spin-polarised): 13 min on 16 vCPUs (Intel Xeon)."]}}